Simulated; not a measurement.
{"material": "β-AlIn₀.₂₅Ga₀.₇₅O₃/β-Al₁.₂₅Ga₀.₇₅O₃ on β-Al₁.₂₅Ga₀.₇₅O₃(001)", "family": "junctions of β-Ga₂O₃'s alloys", "design": {"substrate": "beta-Al1.25Ga0.75O3", "face": "001", "first": "beta-AlIn0.25Ga0.75O3", "second": "beta-Al1.25Ga0.75O3"}, "junction": "β-AlIn₀.₂₅Ga₀.₇₅O₃/β-Al₁.₂₅Ga₀.₇₅O₃ on β-Al₁.₂₅Ga₀.₇₅O₃(001)", "structure": "β-gallia", "substrate": "β-Al₁.₂₅Ga₀.₇₅O₃", "face": "(001)", "method": {"program": "dft", "version": "0.2.0 for most permittivities and relaxations of superlattices", "settings": "PAW at 520 eV. Each layer is relaxed in r²SCAN as a strained bulk crystal. Its band edges are those of a dielectric-dependent hybrid, which is PBE0 with its share of exact exchange set once to the inverse of the layer's electronic permittivity in r²SCAN. r²SCAN adds the shifts from a finer k-mesh and from spin–orbit coupling. The potentials at the atoms of an r²SCAN superlattice line up the two layers, whose middles are held while the interfaces relax, and the barriers are the mean of its two interfaces'."}, "check_against_measurements": {"summary": "The barrier for electrons was compared with 10 measured junctions of β-(Al,Ga)₂O₃ on β-Ga₂O₃ (Bhuiyan et al., 2020, 2021 and 2023; Wakabayashi et al., 2018), each a valence offset from photoemission plus measured gaps, with up to 52% Al, which was rounded to eighths. Its mean error was 0.07 eV in a value and 0.12 eV in a change between two junctions, but nine of the ten come from one laboratory and are uncertain by 0.15 to 0.2 eV, and four are on (100), which isn't offered here since its calculated value depends by up to 0.2 eV on where the alloy's cell is cut. The barrier for holes, on which the type of alignment rests, failed its check, and the face's effect, alloys with In or more Al, other substrates and the gaps are unchecked.", "properties": {"barrier for electrons": {"bar": "met", "least_change_taken_as_resolved": "0.2 eV"}}, "failed": {"barrier for holes": "an error in a change of 0.133 eV, against a bar of 0.06 and 0.125 for predicting no change"}}, "warnings": "An alloy is one small ordered cell, the interfaces are undoped, and the atoms don't vibrate. Whether a layer could be grown, or would relax its strain, separate or take another structure, is untested.", "definitions": "The barrier for electrons is the second layer's conduction edge less the first's, and that for holes is the first's valence edge less the second's. Of the four methods, the last is the result, and the only one that the check against measurements speaks of. The substrate only sets the lattice in the plane. Strain is positive under tension, against a lattice that in an alloy is interpolated linearly between calculated ones.", "barriers_from_the_first_layer_into_the_second_eV": {"r²SCAN": {"electrons": 0.655, "holes": -0.016}, "HSE06": {"electrons": 0.666, "holes": 0.006}, "dielectric-dependent hybrid": {"electrons": 0.731, "holes": 0.111}, "that hybrid with spin–orbit coupling": {"electrons": 0.73, "holes": 0.111}}, "calculated_alignment": "straddling (type I)", "layers": [{"material": "β-AlIn₀.₂₅Ga₀.₇₅O₃", "is_an_ordered_model_of_an_alloy": true, "strains_along_the_cell_vectors_in_the_plane_percent": [-1.95, -2.09], "principal_strains_in_the_plane_percent": [-2.09, -1.95], "strain_along_the_growth_percent": 1.56, "mean_bonds_A": {"In–O": 2.118, "Al–O": 1.932, "Ga–O in tetrahedra": 1.831, "Al–O in tetrahedra": 1.788}, "electronic_permittivity_r2scan": 3.4, "share_of_exact_exchange": 0.294, "orbitals_of_the_edges_r2scan": {"valence": {"O 2p": 0.979, "Al 3p": 0.006}, "conduction": {"O 2s": 0.286, "O 2p": 0.099, "In 5s": 0.172, "Al 3s": 0.125, "Al 3p": 0.008, "Ga 4s": 0.288, "Ga 4p": 0.017}}, "gap_eV": {"r²SCAN": 3.563, "HSE06": 4.671, "dielectric-dependent hybrid": 5.859, "that hybrid with spin–orbit coupling": 5.86}, "structure_before_relaxing_A": {"symbols": ["O", "O", "O", "O", "O", "O", "O", "O", "O", "O", "O", "O", "In", "Al", "Al", "Al", "Ga", "Ga", "Al", "Ga"], "cell": [[11.975, 0.0, 0.0], [0.0, 2.958, 0.0], [-1.357192, 0.0, 5.677992]], "positions": [[1.826584, 0.0, 0.624579], [7.814084, 1.479, 0.624579], [5.590802, 0.0, 1.459244], [11.578302, 1.479, 1.459244], [9.310232, 0.0, 2.481283], [3.322732, 1.479, 2.481283], [1.307576, 0.0, 3.19671], [7.295076, 1.479, 3.19671], [5.027006, 0.0, 4.218748], [-0.960494, 1.479, 4.218748], [8.791224, 0.0, 5.053413], [2.803724, 1.479, 5.053413], [7.477342, 0.0, 1.78289], [1.489842, 1.479, 1.78289], [3.140466, 0.0, 3.895103], [9.127966, 1.479, 3.895103], [10.619026, 0.0, 1.163988], [4.631526, 1.479, 1.163988], [-0.001218, 0.0, 4.514004], [5.986282, 1.479, 4.514004]]}, "structure_after_relaxing_A": {"symbols": ["O", "O", "O", "O", "O", "O", "O", "O", "O", "O", "O", "O", "In", "Al", "Al", "Al", "Ga", "Ga", "Al", "Ga"], "cell": [[11.975, 0.0, 0.0], [0.0, 2.958, 0.0], [-1.358733, 0.0, 5.696381]], "positions": [[1.83934, 0.0, 0.650428], [7.956663, 1.479, 0.485571], [5.397409, -0.0, 1.340729], [11.653132, 1.479, 1.490907], [9.471416, 0.0, 2.641515], [3.219327, 1.479, 2.490013], [1.262859, -0.0, 3.198102], [7.380559, 1.479, 3.384595], [4.899843, -0.0, 4.159731], [-0.839654, 1.479, 4.329918], [8.963543, 0.0, 5.085032], [2.704399, 1.479, 4.928743], [7.43146, 0.0, 1.839864], [1.446951, 1.479, 1.823172], [3.065667, -0.0, 3.80949], [9.292738, 1.479, 3.989378], [10.642085, 0.0, 1.186999], [4.374451, 1.479, 1.029637], [0.080889, 0.0, 4.590338], [5.919598, 1.479, 4.509644]]}}, {"material": "β-Al₁.₂₅Ga₀.₇₅O₃", "is_an_ordered_model_of_an_alloy": true, "strains_along_the_cell_vectors_in_the_plane_percent": [0.0, 0.0], "principal_strains_in_the_plane_percent": [0.0, 0.0], "strain_along_the_growth_percent": -0.11, "mean_bonds_A": {"Al–O": 1.93, "Al–O in tetrahedra": 1.783, "Ga–O in tetrahedra": 1.836}, "electronic_permittivity_r2scan": 3.25, "share_of_exact_exchange": 0.308, "orbitals_of_the_edges_r2scan": {"valence": {"O 2p": 0.981, "Al 3p": 0.006, "Ga 4p": 0.006}, "conduction": {"O 2s": 0.308, "O 2p": 0.065, "Al 3s": 0.233, "Al 3p": 0.005, "Ga 4s": 0.38, "Ga 4p": 0.009}}, "gap_eV": {"r²SCAN": 4.203, "HSE06": 5.343, "dielectric-dependent hybrid": 6.701, "that hybrid with spin–orbit coupling": 6.701}, "structure_before_relaxing_A": {"symbols": ["O", "O", "O", "O", "O", "O", "O", "O", "O", "O", "O", "O", "Al", "Al", "Al", "Al", "Al", "Ga", "Ga", "Ga"], "cell": [[11.975, 0.0, 0.0], [0.0, 2.958, 0.0], [-1.372585, 0.0, 5.521966]], "positions": [[1.824891, 0.0, 0.607416], [7.812391, 1.479, 0.607416], [5.586846, 0.0, 1.419145], [11.574346, 1.479, 1.419145], [9.303506, 0.0, 2.413099], [3.316006, 1.479, 2.413099], [1.29891, 0.0, 3.108867], [7.28641, 1.479, 3.108867], [5.01557, 0.0, 4.102821], [-0.97193, 1.479, 4.102821], [8.777525, 0.0, 4.91455], [2.790025, 1.479, 4.91455], [7.472508, 0.0, 1.733897], [1.485008, 1.479, 1.733897], [3.129907, 0.0, 3.788069], [9.117407, 1.479, 3.788069], [10.61587, 0.0, 1.132003], [4.62837, 1.479, 1.132003], [-0.013455, 0.0, 4.389963], [5.974045, 1.479, 4.389963]]}, "structure_after_relaxing_A": {"symbols": ["O", "O", "O", "O", "O", "O", "O", "O", "O", "O", "O", "O", "Al", "Al", "Al", "Al", "Al", "Ga", "Ga", "Ga"], "cell": [[11.975, 0.0, 0.0], [0.0, 2.958, 0.0], [-1.40248, 0.0, 5.516134]], "positions": [[1.77551, 0.0, 0.654112], [7.805622, 1.479, 0.640788], [5.653427, 0.0, 1.434917], [11.550552, 1.479, 1.408937], [9.306945, -0.0, 2.388745], [3.261224, 1.479, 2.412826], [1.291428, -0.0, 3.087577], [7.324109, 1.479, 3.107372], [4.928849, -0.0, 4.078783], [-1.04264, 1.479, 4.078169], [8.811612, 0.0, 4.920395], [2.761918, 1.479, 4.868961], [7.490085, 0.0, 1.754527], [1.427447, 1.479, 1.753125], [3.104338, -0.0, 3.74991], [9.116916, 1.479, 3.78177], [10.609317, -0.0, 1.13047], [4.616356, 1.479, 1.125934], [-0.029895, 0.0, 4.397177], [5.962082, 1.479, 4.386839]]}}], "superlattice": {"thicknesses_A": {"β-Al₁.₂₅Ga₀.₇₅O₃": 13.8, "β-AlIn₀.₂₅Ga₀.₇₅O₃": 14.2}, "atoms_held": [1, 4, 7, 10, 13, 16, 19, 21, 23, 25, 26, 28, 31, 34, 37, 39, 41, 44, 46, 48, 51, 53, 54, 56, 58, 60, 63, 66, 69, 72, 75, 78, 80, 82, 85, 88, 91, 93, 95, 98], "structure_before_relaxing_A": {"symbols": ["O", "O", "O", "O", "O", "O", "O", "O", "O", "O", "O", "O", "O", "O", "O", "O", "O", "O", "O", "O", "O", "O", "O", "O", "O", "O", "O", "O", "O", "O", "Al", "Al", "Al", "Al", "Al", "Al", "Al", "Al", "Al", "Al", "Al", "Al", "Al", "Ga", "Ga", "Ga", "Ga", "Ga", "Ga", "Ga", "O", "O", "O", "O", "O", "O", "O", "O", "O", "O", "O", "O", "O", "O", "O", "O", "O", "O", "O", "O", "O", "O", "O", "O", "O", "O", "O", "O", "O", "O", "In", "In", "Al", "Al", "Al", "Al", "Al", "Al", "Al", "Al", "Ga", "Ga", "Ga", "Ga", "Al", "Al", "Al", "Ga", "Ga", "Ga"], "cell": [[11.975, 0.0, 0.0], [0.0, 2.958, 0.0], [5.071967, 0.0, 28.031287]], "positions": [[1.77551, 0.0, 0.654112], [12.34803, 0.0, 6.170246], [10.94555, 0.0, 11.68638], [7.805622, 1.479, 0.640788], [6.403142, 1.479, 6.156922], [5.000662, 1.479, 11.673056], [5.653427, 0.0, 1.434917], [4.250947, 0.0, 6.951051], [2.848467, 0.0, 12.467185], [11.550552, 1.479, 1.408937], [10.148072, 1.479, 6.925071], [8.745592, 1.479, 12.441205], [9.306945, 0.0, 2.388745], [7.904465, 0.0, 7.904879], [6.501985, 0.0, 13.421013], [3.261224, 1.479, 2.412826], [1.858744, 1.479, 7.92896], [12.431264, 1.479, 13.445094], [1.291428, 0.0, 3.087577], [11.863948, 0.0, 8.603711], [7.324109, 1.479, 3.107372], [5.921629, 1.479, 8.623506], [4.928849, 0.0, 4.078783], [3.526369, 0.0, 9.594917], [10.93236, 1.479, 4.078169], [9.52988, 1.479, 9.594303], [8.811612, 0.0, 4.920395], [7.409132, 0.0, 10.436529], [2.761918, 1.479, 4.868961], [13.334438, 1.479, 10.385095], [7.490085, 0.0, 1.754527], [6.087605, 0.0, 7.270661], [4.685125, 0.0, 12.786795], [1.427447, 1.479, 1.753125], [11.999967, 1.479, 7.269259], [10.597487, 1.479, 12.785393], [3.104338, 0.0, 3.74991], [1.701858, 0.0, 9.266044], [9.116916, 1.479, 3.78177], [7.714436, 1.479, 9.297904], [10.609317, 0.0, 1.13047], [9.206837, 0.0, 6.646604], [7.804357, 0.0, 12.162738], [4.616356, 1.479, 1.125934], [3.213876, 1.479, 6.642068], [13.786396, 1.479, 12.158202], [11.945105, 0.0, 4.397177], [10.542625, 0.0, 9.913311], [5.962082, 1.479, 4.386839], [4.559602, 1.479, 9.902973], [9.628773, 0.0, 17.288954], [8.27004, 0.0, 22.985335], [3.771096, 1.479, 17.124097], [14.387363, 1.479, 22.820478], [13.186842, 0.0, 17.979255], [11.828109, 0.0, 23.675636], [7.467565, 1.479, 18.129433], [6.108832, 1.479, 23.825814], [5.285849, 0.0, 19.280041], [15.902116, 0.0, 24.976422], [11.00876, 1.479, 19.128539], [9.650027, 1.479, 24.82492], [10.411025, 0.0, 14.140247], [9.052292, 0.0, 19.836628], [7.693559, 0.0, 25.533009], [4.553725, 1.479, 14.32674], [15.169992, 1.479, 20.023121], [13.811259, 1.479, 25.719502], [14.048009, 0.0, 15.101876], [12.689276, 0.0, 20.798257], [11.330543, 0.0, 26.494638], [8.308512, 1.479, 15.272063], [6.949779, 1.479, 20.968444], [5.591046, 1.479, 26.664825], [6.136709, 0.0, 16.027177], [4.777976, 0.0, 21.723558], [15.394243, 0.0, 27.419939], [11.852565, 1.479, 15.870888], [10.493832, 1.479, 21.567269], [9.135099, 1.479, 27.26365], [15.220893, 0.0, 18.47839], [13.86216, 0.0, 24.174771], [9.236384, 1.479, 18.461698], [7.877651, 1.479, 24.158079], [12.213833, 0.0, 14.751635], [10.8551, 0.0, 20.448016], [9.496367, 0.0, 26.144397], [6.465904, 1.479, 14.931523], [5.107171, 1.479, 20.627904], [15.723438, 1.479, 26.324285], [6.456518, 0.0, 17.825525], [5.097785, 0.0, 23.521906], [12.163884, 1.479, 17.668163], [10.805151, 1.479, 23.364544], [9.229055, 0.0, 15.532483], [7.870322, 0.0, 21.228864], [6.511589, 0.0, 26.925245], [3.092764, 1.479, 15.451789], [13.709031, 1.479, 21.14817], [12.350298, 1.479, 26.844551]]}, "structure_after_relaxing_A": {"symbols": ["O", "O", "O", "O", "O", "O", "O", "O", "O", "O", "O", "O", "O", "O", "O", "O", "O", "O", "O", "O", "O", "O", "O", "O", "O", "O", "O", "O", "O", "O", "Al", "Al", "Al", "Al", "Al", "Al", "Al", "Al", "Al", "Al", "Al", "Al", "Al", "Ga", "Ga", "Ga", "Ga", "Ga", "Ga", "Ga", "O", "O", "O", "O", "O", "O", "O", "O", "O", "O", "O", "O", "O", "O", "O", "O", "O", "O", "O", "O", "O", "O", "O", "O", "O", "O", "O", "O", "O", "O", "In", "In", "Al", "Al", "Al", "Al", "Al", "Al", "Al", "Al", "Ga", "Ga", "Ga", "Ga", "Al", "Al", "Al", "Ga", "Ga", "Ga"], "cell": [[11.975, 0.0, 0.0], [0.0, 2.958, 0.0], [5.071967, 0.0, 28.031287]], "positions": [[1.761576, 0.0, 0.5676], [12.34803, 0.0, 6.170246], [10.919929, -0.0, 11.720595], [7.778017, 1.479, 0.641727], [6.403142, 1.479, 6.156922], [5.020665, 1.479, 11.691849], [5.641455, 0.0, 1.392702], [4.250947, 0.0, 6.951051], [2.856825, -0.0, 12.50102], [11.564079, 1.479, 1.439844], [10.148072, 1.479, 6.925071], [8.734921, 1.479, 12.459415], [9.302334, 0.0, 2.385203], [7.904465, 0.0, 7.904879], [6.554143, -0.0, 13.469764], [3.259, 1.479, 2.380187], [1.858744, 1.479, 7.92896], [12.422203, 1.479, 13.463063], [1.295963, 0.0, 3.070522], [11.863948, 0.0, 8.603711], [7.318756, 1.479, 3.104227], [5.921629, 1.479, 8.623506], [4.928746, 0.0, 4.064333], [3.526369, 0.0, 9.594917], [10.928154, 1.479, 4.086349], [9.52988, 1.479, 9.594303], [8.811612, 0.0, 4.920395], [7.409918, -0.0, 10.442278], [2.761918, 1.479, 4.868961], [13.338675, 1.479, 10.397325], [7.478341, -0.0, 1.75773], [6.087605, 0.0, 7.270661], [4.713121, -0.0, 12.823274], [1.44118, 1.479, 1.698688], [11.999967, 1.479, 7.269259], [10.568055, 1.479, 12.835514], [3.095318, 0.0, 3.736209], [1.701858, 0.0, 9.266044], [9.116465, 1.479, 3.78145], [7.714436, 1.479, 9.297904], [10.637297, -0.0, 1.1567], [9.206837, 0.0, 6.646604], [7.813705, -0.0, 12.16756], [4.600121, 1.479, 1.077689], [3.213876, 1.479, 6.642068], [13.788081, 1.479, 12.173588], [11.945105, 0.0, 4.397177], [10.544988, -0.0, 9.93387], [5.962082, 1.479, 4.386839], [4.564087, 1.479, 9.916264], [9.608596, -0.0, 17.282891], [8.27004, 0.0, 22.985335], [3.80523, 1.479, 17.110945], [14.387363, 1.479, 22.820478], [13.186842, 0.0, 17.979255], [11.830445, 0.0, 23.662718], [7.467565, 1.479, 18.129433], [6.117957, 1.479, 23.831712], [5.285849, 0.0, 19.280041], [15.88298, -0.0, 24.969748], [11.00876, 1.479, 19.128539], [9.661165, 1.479, 24.838325], [10.413624, -0.0, 14.184336], [9.052292, 0.0, 19.836628], [7.719456, -0.0, 25.554186], [4.565959, 1.479, 14.158897], [15.169992, 1.479, 20.023121], [13.808833, 1.479, 25.761205], [14.087863, -0.0, 15.154928], [12.689276, 0.0, 20.798257], [11.376751, 0.0, 26.491265], [8.268774, 1.479, 15.236255], [6.949779, 1.479, 20.968444], [5.554987, 1.479, 26.606172], [6.110401, 0.0, 15.978681], [4.777976, 0.0, 21.723558], [15.381266, -0.0, 27.45953], [11.86556, 1.479, 15.887021], [10.493832, 1.479, 21.567269], [9.237411, 1.479, 27.322829], [15.220893, 0.0, 18.47839], [13.851644, -0.0, 24.188686], [9.236384, 1.479, 18.461698], [7.894374, 1.479, 24.162779], [12.253426, -0.0, 14.789537], [10.8551, 0.0, 20.448016], [9.534502, -0.0, 26.180642], [6.415449, 1.479, 14.860496], [5.107171, 1.479, 20.627904], [15.688243, 1.479, 26.334064], [6.444496, 0.0, 17.798394], [5.097785, 0.0, 23.521906], [12.173954, 1.479, 17.677922], [10.805151, 1.479, 23.364544], [9.191449, -0.0, 15.540202], [7.870322, 0.0, 21.228864], [6.467986, 0.0, 26.861408], [3.174301, 1.479, 15.403659], [13.709031, 1.479, 21.14817], [12.36519, 1.479, 26.923826]]}}, "run_times": ["r²SCAN relaxation of a strained layer in the DFT code, 2 runs (20 atoms): 23 to 34 s each on 16 vCPUs (AMD EPYC).", "r²SCAN bands and permittivity of a strained layer in the DFT code, 2 runs (20 atoms): 89 to 122 s each on 16 vCPUs (AMD EPYC, Intel Xeon).", "r²SCAN, HSE06, dielectric-dependent hybrid and spin–orbit levels of a strained layer in the DFT code, 2 runs (20 atoms): 55 to 100 s each on 16 vCPUs (AMD EPYC, Intel Xeon).", "r²SCAN relaxation of the superlattice (100 atoms): 99 s on 16 vCPUs (Intel Xeon)."]}